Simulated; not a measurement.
{"formula": "KH2SeI", "space_group": "Pmma", "property": "orbital make-up of the electronic states", "method": {"name": "r²SCAN+rVV10, with Löwdin's projections of the states", "program": "our DFT code", "known_error": "In our tests on 61 crystals, our DFT code and VASP agreed within 0.05 eV on a centre and 1 point on a share nine times in ten, but another choice of orbitals often changes a share by 10 to 60% of itself, and typically moves a centre by 0.1 eV, or by 0.3 for an early metal's d and 0.7 for a metal's p."}, "notes": ["Our DFT code projects the states on free atoms' orbitals, made orthogonal by Löwdin's method, and our own script averages over energy, so counts and shares are approximate.", "A shell's centre is the mean energy of the middle 80% of its filled states, over all its element's atoms, and its marks are the means around their 10% and 90% points. Its count includes its share of the bonds, so a formally empty shell has one too.", "Energies are from the valence-band top, and states are counted down to −12 eV, or −17 for K 3p, Se 4p and I 5p. A shell may have gaps between its marks, so its centre is a mean and needn't be a level. Weight in a distant band can pull a mark far out, and the centre too.", "The shares of the highest filled and the lowest empty state are means over any states that are degenerate with them. Those within 0.3 eV can differ, since a flatter band nearby can outweigh that state.", "These states are calculated without spin–orbit coupling, which would split I 5p and Se 4p.", "The remaining notes are on the crystal's structure and ground state.", "The gap in r²SCAN+rVV10 is typically 20 to 30% too narrow, by our tests.", "With spin–orbit coupling a gap in r²SCAN+rVV10 is usually too narrow, so it needn't be nearer the real one than the gap without."], "caution": "Some of these results are doubtful; see the notes after them.", "values": {"filled_shells": {"K 3p": {"electrons_per_atom": 6.0, "centre_eV": -12.52, "lower_mark_eV": -12.6, "upper_mark_eV": -12.5}, "H 1s": {"electrons_per_atom": 0.7, "centre_eV": -4.44, "lower_mark_eV": -5.0, "upper_mark_eV": -3.4}, "Se 4p": {"electrons_per_atom": 4.4, "centre_eV": null, "lower_mark_eV": null, "upper_mark_eV": -0.4}, "I 5p": {"electrons_per_atom": 5.7, "centre_eV": -0.58, "lower_mark_eV": -1.1, "upper_mark_eV": -0.3}}, "shares_within_0.3_eV_of_the_valence_band_top_percent": {"I 5p": 78, "Se 4p": 20, "H 1s": 1, "the rest": 1}, "shares_within_0.3_eV_of_the_conduction_band_bottom_percent": {"H 1s": 15, "Se 4p": 5, "I 5p": 1, "the rest": 79}, "shares_of_the_highest_filled_state_percent": {"I 5p": 84, "Se 4p": 14, "the rest": 1}, "shares_of_the_lowest_empty_state_percent": {"H 1s": 13, "Se 4p": 4, "the rest": 82}}, "structure": {"cell": {"a": 9.48, "b": 4.925, "c": 6.567}, "sites": [["K", "2a", 0, 0, 0], ["H", "4k", 0.25, 0.2138, 0.468], ["Se", "2e", 0.25, 0, 0.626], ["I", "2f", 0.25, 0.5, 0.1005]], "relaxed_in": "r²SCAN+rVV10", "starting_structure": "a calculated one, made by putting other elements into a structure from the Materials Project or the Crystallography Open Database and relaxing it with the learned potential PET-OMat"}, "ground_state": {"method": "r²SCAN+rVV10", "program": "our DFT code", "energy_above_hull_meV_per_atom": 42, "magnetic_order": "none"}, "notes_on_the_results": {"notes": ["Part of Se 4p lies far down, among the s bands, which pull its lower mark down to −4.8 eV, and can pull its centre too, which comes out at −2.34 eV, so neither is given as a value.", "The highest energy at which K 3p holds most of the states is −12.43 eV, and the next band begins 1.55 eV above that.", "The rest of the states lies in shells that aren't named, such as most elements' outer s, or in no orbital, as between the atoms. At the conduction-band bottom it is so large that the named shells are a poor description. Most metals' empty p shells aren't projected on, so their neighbours' counts and shares take in part of that weight."]}, "run_times": {"this_property": ["Our DFT code, r²SCAN+rVV10 single point with density of states (10 atoms, 60 k-points, 594-point k-mesh for the density of states): 32 s on 16 vCPUs (Intel Xeon)."]}}